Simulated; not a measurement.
{"formula": "NbCr2", "space_group": "Fd-3m", "property": "the elastic constants, and the bulk, shear and Young's moduli, in HSE06", "method": {"name": "small strains in HSE06, starting from the crystal as relaxed in HSE06", "program": "dft", "run_in": "HSE06", "in_general": "The crystal is relaxed in HSE06, with D3 dispersion if its ground state is in HSE06+D3 or has layers, chains or molecules, and strained slightly along each independent direction, in its magnetic order. Each cell's atoms are relaxed on a coarse k-mesh, and r²SCAN's change of stress on a fine one corrects for that, except in magnetic, correlated or nearly gapless insulators. The moduli are Hill's means at 0 K. The DFT code relaxes the crystal and each strained cell's atoms, and gives the stresses. Our own scripts combine them and fit the constants."}, "caution": "Some of these results are doubtful; see the notes after them.", "values": {"bulk_modulus_in_HSE06_in_GPa": null, "shear_modulus_in_HSE06_in_GPa": null, "Young's_modulus_in_HSE06_in_GPa": null}, "structure": {"origin_choice": 2, "cell": {"a": 6.87}, "sites": [["Nb", "8a", 0.125, 0.125, 0.125], ["Cr", "16d", 0.5, 0.5, 0.5]], "relaxed_in": "HSE06", "starting_structure": "a measured one from the Crystallography Open Database"}, "notes_on_the_results": {"notes": ["There are no reliable elastic constants in HSE06. A strained cell lies 163.0 meV per atom lower than it would if its stress were linear in the strain, so the stresses give no reliable elastic constants. That can happen where a strain lets an open shell's orbitals or spins settle into another state, or where the crystal is near an instability.", "A linear fit to the stresses all the same gives, in GPa, C₁₁ = 288, C₁₂ = 135, C₄₄ = 17.9 (atoms relaxed under strains of about 2%). Hill's mean of those gives a bulk modulus of 186 GPa and a shear modulus of 33.6 GPa. These numbers may be far off, and don't count as results."]}, "run_times": {"this_calculation": ["r²SCAN relaxation in a fixed cell for the elastic constants, 6 runs (6 atoms, 14×14×14 k-mesh, spin-polarised): from 25 s (1 step) to 3.1 min (3 steps) on 16 vCPUs, summing to 8.9 min.", "HSE06 relaxation in a fixed cell for the elastic constants, 4 runs (6 atoms, 5×5×5 k-mesh, spin-polarised): from 27 s (1 step) to 6.7 min (3 steps) on 16 vCPUs, summing to 12 min.", "r²SCAN single point for the elastic constants, 10 runs (6 atoms): from 3 s (5×5×5 k-mesh) to 46 s (6×6×6 k-mesh, spin-polarised) on 4 vCPUs, summing to 3.9 min.", "r²SCAN single point for the elastic constants, 4 runs (6 atoms, 14×14×14 k-mesh, spin-polarised): 79 to 95 s each on 16 vCPUs (AMD EPYC), summing to 6.0 min.", "HSE06 single point for the elastic constants, 2 runs (6 atoms, 6×6×6 k-mesh, spin-polarised): 3.9 to 4.8 min each on 16 vCPUs (AMD EPYC).", "Together these used 9.8 vCPU-hours."]}}